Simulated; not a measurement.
{"title": "First ligand exchange, on θ-TaN(0001), with a full layer of NH in the places of the next N: InMe₃ binds at N–H and loses Me as CH₄", "sort": "first ligand exchange", "process": "Steps of this sort occur in a precursor's half-cycle of atomic layer deposition. These molecules and this surface are one of many combinations that were calculated for comparison, and need not be a working process.", "equation": "N–H* + InMe₃ → N–InMe₂* + CH₄", "notation": "A star marks what is bound to the surface. Me is methyl.", "surface": "θ-TaN(0001), with a full layer of NH in the places of the next N", "molecules": ["InMe₃, trimethylindium (TMIn)", "CH₄, methane"], "series": [{"series": "on several surfaces: InMe₃ binds at X–H and loses Me as CH₄", "what_changes": "the surface", "here": "θ-TaN(0001), with a full layer of NH in the places of the next N"}, {"series": "on θ-TaN(0001), with a full layer of NH in the places of the next N: MMe₃ binds at N–H and loses Me as CH₄", "what_changes": "the central atom M", "here": "In"}], "method": {"slab": "The slab was cut from the bulk crystal, with 7 atomic layers, and Ta outermost on both sides. The lowest 3 are held at the bulk's places. The cell has r²SCAN+rVV10's own lattice constants. θ-TaN has the structure of WC, and isn't the usual hexagonal phase, ε. Barrier films are mostly cubic or amorphous. The full, ordered layer is an idealised ending. For this record DFT relaxed all but the 36 held atoms of the slab's 108 (Ta₄₈N₄₈H₁₂), in a periodic cell of 10.15 by 10.15 Å at 120° (0.89 nm²) that is 27.5 Å high.", "dft": "Plane-wave PAW DFT in our DFT code, with a cutoff of 510 eV (around which the plane waves fade out), a 3×3 mesh of k-points shifted from Γ by 0.5 and 0.5 of a step, Gaussian smearing of 0.2 eV and a dipole correction. Each gas is one molecule in a box, at the same cutoff. Structures were converged on r²SCAN+rVV10's own forces, to 0.03 eV/Å unless a doubt says otherwise, by our optimiser, in which a learned potential only chooses the next point. Each energy is then a single point with a search for lower electronic states, magnetic ones included. The values in rev-vdW-DF2 and RPBE are such single points on r²SCAN+rVV10's structures, and not those methods' own minima or saddles. RPBE has no dispersion term, so can put a state that dispersion binds, as it does a large adsorbed molecule, far too high.", "search": "Paths were searched with the potential PET-MAD (PET-MAD-S 1.6, learned from r²SCAN without spin), with D3(BJ) added. From 8 choices of reacting atoms it relaxed 215 poses with the bonds half made, tried to climb from 32 of them to saddles, and drove the bonds from 20 other starts, and found 51 paths, repeats included. The choices were of these sorts: at an NH bonded to three Ta, with that group's own hydrogen; at an NH bonded to three Ta, with the proton of a neighbour, an NH bonded to three Ta; at an NH bonded to three Ta, with that group's own hydrogen, from a start that also touches an NH bonded to three Ta. A second learned potential made 141 further searches for saddles and relaxed 200 poses of the adsorbed gas. The path that is given began as the second potential's proposal. 9 of the lowest paths were then tried in DFT. The record gives one that runs downhill from the gas if there is one, and otherwise the lowest, preferring those without side reactions. Each saddle has a negative curvature in DFT, and was followed down on both sides. A lower path, or another reaction altogether, may exist. Any barrier between the gas and the path's start wasn't searched for in DFT.", "zero_point_terms": "They are harmonic, from the vibrations of 16 atoms at and around the reacting bonds, with all the others held. Each is for r²SCAN+rVV10's own states, and needn't suit a method whose value is between others. None is given for a value whose free molecule isn't wholly among those atoms.", "warnings": "The optimiser's points go through the program's interface for dynamics, which can warn of a trajectory's energy whenever the search jumps to an unrelated structure. A real change of electronic state at a given structure shows against its single point, and is then listed as a doubt."}, "known_errors": ["This sort of step missed our check against measurements. Against 4 measured apparent activation energies, of silanes with silica's OH and of water with Al–CH₃, with zero-point terms added, r²SCAN+rVV10 was off by 0.27 eV on average (31% of their mean size), and too low in 2. On the same structures the error was 0.26 eV (30%) in HSE06-D3(BJ), 0.28 eV (33%) in rev-vdW-DF2, 0.48 eV (56%) in RPBE. Of 5 differences over 0.3 eV between those cases, r²SCAN+rVV10 had the right sign in 3, and was off by 0.45 eV (55%) on average. One reference was measured in supercritical CO₂, and one is our slope through two measured rates. No barrier of a metal precursor, or on a nitride, was checked. As a rough test of energies, one molecule's ligand exchanges in r²SCAN+rVV10 released this share of a whole cycle's measured heat, which includes the film's condensation: 72% for Al₂O₃.", "In 97 random steps of this kind, searched with one potential, a second search with twice the tries found a path more than 0.1 eV lower, or one with no barrier, in 16, where barriers averaged 0.9 eV. Three slower ones hadn't ended, and neither search can find a mechanism that wasn't among its routes.", "On our structures, mostly of non-metals, VASP's single points repeated 133 of r²SCAN+rVV10's barriers to 0.008 eV on average (1% of their mean size), and 159 reaction energies to 0.012 eV (1%). A finer k-mesh moved such values by under 0.01 eV on average (under 1%), and by 0.17 eV at most.", "Energies are electronic ones, extrapolated to no smearing, with no zero-point, thermal or entropy terms and no spin–orbit coupling. They hold for this slab and coverage, and the slab's size wasn't varied for this case."], "doubts": ["Some of these results are doubtful; see the notes after them."], "reacting_bonds": {"site_and_mechanism": "at an NH bonded to three Ta, with that group's own hydrogen, from a start that also touches an NH bonded to three Ta (as the search began, since a pair that it drew together doesn't meet on the path)", "bonds_to_form": ["H96–C114", "In109–N95"], "bonds_to_break": ["N95–H96", "In109–C114"], "pairs_that_the_search_drew_together": ["In109–N91"]}, "outcome": "One saddle was found on the path.", "values": [{"quantity": "barrier", "definition": "The energy of the saddle less that of the adsorbed complex. The path itself starts 0.09 eV above the latter, and no barrier between those two was calculated.", "eV": {"r²SCAN+rVV10": 0.9, "rev-vdW-DF2": 0.95, "RPBE": 1.23}, "agreement": "The slab's 2 methods with dispersion span 0.05 eV, or 6% of r²SCAN+rVV10's value.", "zero_point_term_to_add_eV": {"r²SCAN+rVV10": -0.14}}, {"quantity": "saddle's energy from the gas"}, {"quantity": "reverse barrier", "definition": "The energy of the saddle less that of the path's end.", "eV": {"r²SCAN+rVV10": 1.6, "rev-vdW-DF2": 1.6, "RPBE": 1.83}, "agreement": "The slab's 2 methods with dispersion span 0.00 eV, or 0% of r²SCAN+rVV10's value.", "zero_point_term_to_add_eV": {"r²SCAN+rVV10": -0.14}}, {"quantity": "largest rise", "definition": "Each method's own largest rise from one state to a later one, between the reactants and the products, among the states that it calculated. In r²SCAN+rVV10 it's from the adsorbed complex to the saddle.", "eV": {"r²SCAN+rVV10": 0.9, "rev-vdW-DF2": 0.95, "RPBE": 1.76}, "agreement": "The slab's 2 methods with dispersion span 0.05 eV, or 6% of r²SCAN+rVV10's value.", "zero_point_term_to_add_eV": {"r²SCAN+rVV10": -0.14}}, {"quantity": "adsorption energy", "definition": "The energy of the adsorbed complex less that of the reactants apart. It's negative where the gas binds, before it reacts. Only places near the reacting sites were searched.", "eV": {"r²SCAN+rVV10": -0.82, "rev-vdW-DF2": -0.49, "RPBE": 0.53}, "agreement": "The slab's 2 methods with dispersion agree on the sign, and span 0.33 eV, or 40% of r²SCAN+rVV10's value. RPBE, without dispersion, has the opposite sign to r²SCAN+rVV10."}, {"quantity": "reaction energy", "definition": "The energy of the products apart less that of the reactants apart. It's negative where the step releases energy. The surface after was relaxed from this path's end, and may not be in its lowest form.", "eV": {"r²SCAN+rVV10": -1.32, "rev-vdW-DF2": -0.98}}, {"quantity": "reaction energy before anything leaves", "definition": "The energy of the path's end less that of the reactants apart.", "eV": {"r²SCAN+rVV10": -1.52, "rev-vdW-DF2": -1.14, "RPBE": -0.07}, "agreement": "The slab's 2 methods with dispersion agree on the sign, and span 0.38 eV, or 25% of r²SCAN+rVV10's value. RPBE, without dispersion, has the same sign as r²SCAN+rVV10."}, {"quantity": "desorption energy of what leaves", "definition": "The energy of the products apart less that of the path's end. It includes the surface's relaxation afterwards, and no barrier to it was searched for.", "eV": {"r²SCAN+rVV10": 0.19, "rev-vdW-DF2": 0.16, "RPBE": -0.15}, "agreement": "The slab's 2 methods with dispersion agree on the sign, and span 0.03 eV, or 16% of r²SCAN+rVV10's value. RPBE, without dispersion, has the opposite sign to r²SCAN+rVV10.", "zero_point_term_to_add_eV": {"r²SCAN+rVV10": -0.04}}], "rate_constants": {"about": "log₁₀ of rates in s⁻¹ over one saddle at one site, by harmonic transition-state theory. Each takes its method's energies, and r²SCAN+rVV10's quantum vibrations of the atoms that the zero-point terms cover, with those under 50 cm⁻¹ raised to that. The spread is that of the methods with dispersion. It isn't the whole error, since tunnelling, other paths, anharmonic motion and the other atoms' entropy are left out. None is given where a barrier is too low for the theory, or from a molecule that the method binds by under 3kT. They haven't been checked against measurements, and aren't rates of growth or etching.", "tables": [{"of": "From the adsorbed complex over the saddle. The molecule can desorb instead, so this doesn't rank gases by how readily they react.", "rates": [{"celsius": 100, "log10_per_second": {"r²SCAN+rVV10": 2.2, "rev-vdW-DF2": 1.6, "RPBE": null}, "spread_in_decades": 0.6}, {"celsius": 200, "log10_per_second": {"r²SCAN+rVV10": 4.4, "rev-vdW-DF2": 3.9, "RPBE": null}, "spread_in_decades": 0.5}, {"celsius": 300, "log10_per_second": {"r²SCAN+rVV10": 5.9, "rev-vdW-DF2": 5.5, "RPBE": null}, "spread_in_decades": 0.4}, {"celsius": 400, "log10_per_second": {"r²SCAN+rVV10": 6.9, "rev-vdW-DF2": 6.6, "RPBE": null}, "spread_in_decades": 0.3}]}, {"of": "Backwards from the path's end over the saddle. The molecule can desorb instead, so this doesn't rank gases by how readily they react.", "rates": [{"celsius": 100, "log10_per_second": {"r²SCAN+rVV10": -8.5, "rev-vdW-DF2": -8.5, "RPBE": null}, "spread_in_decades": 0.0}, {"celsius": 200, "log10_per_second": {"r²SCAN+rVV10": -4.3, "rev-vdW-DF2": null, "RPBE": null}}, {"celsius": 300, "log10_per_second": {"r²SCAN+rVV10": -1.7, "rev-vdW-DF2": null, "RPBE": null}}]}]}, "notes": ["A separate search over sites and conformers found no product of this equation alone that lies more than 0.05 eV below this path's.", "In rev-vdW-DF2 the atoms' moments differ much from r²SCAN+rVV10's in the surface before the step, the saddle, the path's end, the adsorbed complex and the surface after the step.", "In RPBE the atoms' moments differ much from r²SCAN+rVV10's in the surface before the step, the saddle, the path's end, the adsorbed complex and the surface after the step."], "states": {"about": "All of these are r²SCAN+rVV10's, unless a key names another method. An atom's number is its place in the cell, and a bonded neighbour is any atom within about 1.3 times the sum of the covalent radii, which at a saddle can be a mere contact. Energies count from the surface before the step, with any arriving gas far away. An imaginary wavenumber is from DFT's curvature along a direction that the optimiser's model gave, so its size is a lower limit. Stiff vibrations are the harmonic ones above 1300 cm⁻¹, of the atoms around the reacting bonds alone. Atoms' moments are Hirshfeld's. Where a molecule has no bound empty level, its LUMO is a state of its box. The dipole is the whole cell's, and is positive where its positive end is on top.", "in_order": [{"state": "the surface before the step", "is": "a minimum", "lengths_Å": {"N95–H96": 1.01}, "stiff_vibrations_per_cm": [3528, 3529], "bonded_neighbours_Å": {"N91": "H92 1.01, Ta76 2.09, Ta79 2.09, Ta77 2.09", "N95": "H96 1.01, Ta82 2.09, Ta78 2.09, Ta79 2.09", "H96": "N95 1.01"}, "bader_charges_e": {"N91": -1.43, "N95": -1.43, "H96": 0.35}, "moments_muB": {"cell": 0.34, "N91": 0.02, "N95": 0.02, "H96": 0.0}, "work_function_eV": 2.92, "cell's_moment_by_method_muB": {"r²SCAN+rVV10": 0.3, "rev-vdW-DF2": 0.0, "RPBE": 0.0}, "dipole_e_Å": 1.13}, {"state": "the arriving gas", "is": "a molecule of InC₃H₉", "lengths_Å": {"In109–C114": 2.17}, "stiff_vibrations_per_cm": [1450, 1453, 3028, 3105, 3126], "bonded_neighbours_Å": {"In109": "C110 2.17, C114 2.17, C118 2.17", "C114": "H115 1.09, H116 1.09, H117 1.09, In109 2.17"}, "bader_charges_e": {"In109": 1.23, "C114": -0.38}, "homo_lumo_gap_eV": {"r²SCAN+rVV10": 4.75}}, {"state": "the adsorbed complex", "is": "a minimum off the path, the lowest that was found with the gas whole, which may lie at another site", "energy_eV": -0.82, "lengths_Å": {"In109–C114": 2.18, "In109–H108": 2.64, "In109–H104": 2.64}, "stiff_vibrations_per_cm": [1449, 1461, 3015, 3091, 3108, 3516, 3574], "bonded_neighbours_Å": {"H104": "N103 1.01", "H108": "N107 1.01", "In109": "C118 2.18, C114 2.18, C110 2.18", "C114": "H117 1.09, H115 1.09, H116 1.09, In109 2.18"}, "bader_charges_e": {"H104": 0.35, "H108": 0.35, "In109": 1.26, "C114": -0.37, "sum over the atoms from the gas": -0.02}, "moments_muB": {"cell": -0.26, "H104": 0.0, "H108": 0.0, "In109": 0.0, "C114": 0.0}, "work_function_eV": 3.36, "dipole_e_Å": 0.92}, {"state": "the path's start", "is": "a minimum", "energy_eV": -0.73, "lengths_Å": {"H96–C114": 2.32, "In109–N95": 3.2, "N95–H96": 1.01, "In109–C114": 2.19, "In109–N91": 3.98}}, {"state": "the saddle", "is": "a saddle", "lengths_Å": {"H96–C114": 1.5, "In109–N95": 2.37, "N95–H96": 1.26, "In109–C114": 2.49, "In109–N91": 3.33}, "angles_deg": {"N95–H96–C114": 174, "In109–C114–H96": 56, "H96–N95–In109": 61, "C114–In109–N95": 69}, "imaginary_wavenumber_per_cm": 1310, "stiff_vibrations_per_cm": [1450, 1457, 1546, 2985, 3050, 3091, 3568], "bonded_neighbours_Å": {"N91": "H92 1.01, Ta77 2.07, Ta79 2.09, Ta76 2.10", "N95": "H96 1.26, Ta79 2.07, Ta82 2.09, Ta78 2.13, In109 2.37", "H96": "N95 1.26, In109 2.08", "In109": "H96 2.08, C110 2.18, C118 2.19, C114 2.49, N95 2.37, N89 2.53", "C114": "H116 1.09, H115 1.09, H117 1.10, In109 2.49"}, "bader_charges_e": {"N91": -1.46, "N95": -1.54, "H96": 0.38, "In109": 1.44, "C114": -0.38}, "moments_muB": {"cell": -0.13, "N91": 0.02, "N95": 0.0, "H96": 0.0, "In109": 0.0, "C114": 0.01}, "work_function_eV": 3.72, "dipole_e_Å": 0.75, "other_bonds_since_the_reactants": "N89–In109 formed"}, {"state": "the path's end", "is": "a minimum", "energy_eV": -1.52, "lengths_Å": {"H96–C114": 1.09, "In109–N95": 2.09, "N95–H96": 2.98, "In109–C114": 3.46, "In109–N91": 3.38}, "bonded_neighbours_Å": {"N91": "H92 1.01, Ta77 2.08, Ta79 2.09, Ta76 2.10", "N95": "Ta82 2.04, Ta79 2.05, Ta78 2.11, In109 2.09", "H96": "C114 1.09", "In109": "N95 2.09, N89 2.69, C110 2.19, C118 2.19", "C114": "H117 1.09, H115 1.09, H116 1.09, H96 1.09"}, "bader_charges_e": {"N91": -1.45, "N95": -1.54, "H96": 0.0, "In109": 1.4, "C114": -0.01}, "moments_muB": {"cell": -0.1, "N91": -0.02, "N95": 0.0, "H96": 0.0, "In109": 0.0, "C114": 0.0}, "work_function_eV": 3.31, "dipole_e_Å": 0.95, "other_bonds_since_the_reactants": "N89–In109 formed"}, {"state": "the surface after the step", "is": "a minimum", "lengths_Å": {"In109–N95": 2.08, "In109–N91": 3.4}, "stiff_vibrations_per_cm": [3568], "bonded_neighbours_Å": {"N91": "H92 1.01, Ta77 2.07, Ta79 2.10, Ta76 2.10", "N95": "Ta82 2.04, Ta79 2.05, Ta78 2.12, In109 2.08", "In109": "N95 2.08, C110 2.19, C118 2.19"}, "bader_charges_e": {"N91": -1.45, "N95": -1.54, "In109": 1.39}, "moments_muB": {"cell": 0.32, "N91": -0.02, "N95": 0.0, "In109": 0.0}, "work_function_eV": 3.35, "dipole_e_Å": 0.93}, {"state": "the leaving gas", "is": "a molecule of CH₄", "lengths_Å": {"H96–C114": 1.09}, "bonded_neighbours_Å": {"H96": "C114 1.09", "C114": "H115 1.09, H116 1.09, H117 1.09, H96 1.09"}, "bader_charges_e": {"H96": -0.01, "C114": 0.02}, "homo_lumo_gap_eV": {"r²SCAN+rVV10": 9.74}}]}, "structures": {"about": "Positions in Å of the reacting groups and the atoms that hold them, with the vacuum along +z. The slab is periodic in its plane, so two bonded atoms may be printed a cell apart. The minima and saddles are r²SCAN+rVV10's.", "the path's start": "Ta76 0.00 2.93 14.64; Ta77 -0.02 5.87 14.64; Ta78 2.54 1.47 14.66; Ta79 2.54 4.38 14.64; Ta82 5.06 2.92 14.63; N89 0.83 1.46 15.89; N91 0.85 4.42 15.86; H92 0.85 4.45 16.87; N95 3.39 2.94 15.88; H96 3.62 3.11 16.85; In109 2.38 2.29 18.85; C110 0.48 3.34 19.09; H111 0.03 3.03 20.03; H112 -0.21 3.08 18.28; H113 0.60 4.42 19.10; C114 4.25 3.39 19.06; H115 4.19 4.40 18.66; H116 5.09 2.87 18.59; H117 4.47 3.47 20.13; C118 2.35 0.13 19.12; H119 3.34 -0.32 19.06; H120 1.93 -0.09 20.10; H121 1.71 -0.34 18.37", "the saddle": "Ta76 0.01 2.93 14.65; Ta77 -0.02 5.88 14.62; Ta78 2.54 1.46 14.68; Ta79 2.55 4.37 14.65; Ta82 5.05 2.92 14.65; N89 0.81 1.48 15.95; N91 0.83 4.44 15.85; H92 0.81 4.50 16.86; N95 3.40 2.96 15.93; H96 3.89 3.22 17.05; In109 2.26 2.23 17.88; C110 0.87 3.58 18.89; H111 0.83 3.27 19.94; H112 -0.14 3.54 18.48; H113 1.22 4.61 18.86; C114 4.34 3.46 18.47; H115 4.44 4.55 18.41; H116 5.34 3.01 18.42; H117 3.96 3.25 19.47; C118 2.69 0.35 18.92; H119 3.75 0.09 18.88; H120 2.42 0.50 19.97; H121 2.10 -0.49 18.54", "the path's end": "Ta76 0.01 2.93 14.65; Ta77 -0.02 5.88 14.63; Ta78 2.54 1.46 14.66; Ta79 2.55 4.37 14.65; Ta82 5.04 2.92 14.66; N89 0.82 1.47 15.94; N91 0.84 4.44 15.86; H92 0.82 4.50 16.86; N95 3.40 2.96 15.88; H96 4.39 4.50 18.23; In109 2.67 2.29 17.71; C110 1.17 3.37 18.88; H111 1.20 3.01 19.91; H112 0.17 3.21 18.48; H113 1.37 4.44 18.89; C114 4.77 4.57 19.25; H115 5.08 5.60 19.44; H116 5.62 3.91 19.38; H117 3.98 4.29 19.96; C118 3.84 0.88 18.91; H119 4.78 0.60 18.44; H120 4.05 1.34 19.88; H121 3.26 -0.03 19.10"}, "notes_on_the_results": {"doubts": ["The program warned of the electronic state or energy of the path's start (changed order, unconfirmed state).", "The single point of the saddle has a force of 0.18 eV/Å, where the run that made its structure had 0.02.", "The program warned of the electronic state or energy of the saddle (changed order, unconfirmed state).", "The single point of the path's end has a force of 0.13 eV/Å, where the run that made its structure had 0.02.", "The program warned of the electronic state or energy of the path's end (changed order, unconfirmed state).", "The program warned of the electronic state or energy of the adsorbed complex (changed order, unconfirmed state).", "The program warned of the electronic state or energy of the surface after the step (unconfirmed state)."]}, "run_times": ["search for the step's paths with the learned potential PET-MAD and D3(BJ) (121 atoms): 3,777 s on 16 vCPUs (AMD EPYC).", "first guesses at the step's saddles with the learned potential PET-MAD and D3(BJ) (121 atoms): 375 s on 16 vCPUs (AMD EPYC).", "searches for saddles and their ends with a learned potential, and not DFT, 3 runs (121 atoms): 13 to 117 s each on one shared H100.", "turning groups about their bonds, with no energies: 2 s on 4 vCPUs (AMD EPYC).", "relaxations with a learned potential, and not DFT, 2 runs (116 to 121 atoms): 23 to 26 s each on one shared H100.", "checks of the proposed structures with the learned potential PET-MAD and D3(BJ), 2 runs (121 atoms): 64 to 159 s each on 8 vCPUs (AMD EPYC).", "r²SCAN+rVV10 relaxation in our DFT code, with the learned potential PET-MAD choosing the steps (108 atoms): 159 s on 16 vCPUs (AMD EPYC).", "r²SCAN+rVV10 single point in our DFT code, with a search for lower electronic states (108 atoms): 7,406 s on 16 vCPUs (AMD EPYC).", "r²SCAN+rVV10 relaxation of a molecule in our DFT code, with the learned potential PET-MAD choosing the steps, 3 runs (5 to 13 atoms): 16 to 71 s each on 8 vCPUs (AMD EPYC, Intel Xeon).", "r²SCAN+rVV10 single point of a molecule in our DFT code, with a search for lower electronic states, 3 runs (5 to 13 atoms): 19 to 33 s each on 8 vCPUs (AMD EPYC, AMD EPYC 9755, Intel Xeon).", "r²SCAN+rVV10 search for saddles and their ends in our DFT code, with the learned potential PET-MAD choosing the steps (121 atoms): 37,324 s on 32 vCPUs (AMD EPYC).", "r²SCAN+rVV10 single point in our DFT code, with a search for lower electronic states, 11 runs (116 to 121 atoms): 2,851 to 6,752 s each on 32 vCPUs (AMD EPYC, AMD EPYC 9755, Intel Xeon).", "r²SCAN+rVV10 relaxation in our DFT code, with the learned potential PET-MAD choosing the steps, 8 runs (116 to 121 atoms): 2,118 to 10,239 s each on 32 vCPUs (AMD EPYC, Intel Xeon).", "search for the lowest product with the learned potential PET-MAD and D3(BJ) (121 atoms): 410 s on 16 vCPUs (AMD EPYC).", "rev-vdW-DF2 single point of a molecule in our DFT code, with a search for lower electronic states, 2 runs (5 to 13 atoms): 30 to 31 s each on 8 vCPUs (AMD EPYC, Intel Xeon).", "RPBE single point of a molecule in our DFT code, with a search for lower electronic states, 2 runs (5 to 13 atoms): 18 to 19 s each on 8 vCPUs (AMD EPYC, Intel Xeon).", "rev-vdW-DF2 single point in our DFT code, with a search for lower electronic states (108 atoms): 501 s on 16 vCPUs (AMD EPYC).", "RPBE single point in our DFT code, with a search for lower electronic states (108 atoms): 871 s on 16 vCPUs (AMD EPYC 9755).", "rev-vdW-DF2 single points on 4 structures in our DFT code, with a search for lower electronic states (121 atoms): 1,239 s on 32 vCPUs (AMD EPYC).", "RPBE single points on 4 structures in our DFT code, with a search for lower electronic states (121 atoms): 1,562 s on 32 vCPUs (AMD EPYC).", "r²SCAN+rVV10 force constants by finite differences in our DFT code, 4 runs (116 to 121 atoms): 5,552 to 7,822 s each on 32 vCPUs (AMD EPYC, Intel Xeon).", "r²SCAN+rVV10 force constants by finite differences in our DFT code, 2 runs (5 to 13 atoms): 171 to 387 s each on 8 vCPUs (Intel Xeon).", "r²SCAN+rVV10 force constants by finite differences in our DFT code (108 atoms): 3,131 s on 16 vCPUs (Intel Xeon)."]}